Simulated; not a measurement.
{"material": "amorphous Lu₀.₈Hf₀.₂O₁.₆ on monolayer WS₂", "family": "amorphous insulators on monolayer channels", "design": {"channel": "WS2", "host": "Lu", "guest": "Hf", "share": 0.2, "nitrogen": 0}, "what": "one cell of amorphous Lu₀.₈Hf₀.₂O₁.₆", "formula": "Hf8Lu32O64", "method": "Quenched from the melt with the learned potential PET-MAD, which also gave the vibrations, and relaxed with its cell in r²SCAN (our DFT code). The gap with vibrations is from one snapshot, so its difference from the gap at rest is noisy. A gap is at Γ. It passes over one filled level for every 20 anions, and up to as many empty ones that are spread over fewer than ten atoms. The optical permittivity is from r²SCAN in VASP.", "check_against_measurements": {"summary": "This method failed its check, against 20 barriers for holes by photoemission on MoS₂ and WS₂ of one or more layers. A change of insulator was 1.31 eV off (root mean square), where 0.5 was allowed and predicting no change gives 1.28. The values were 1.0 eV off, and the worst, one each of TiO₂ and ZnO, 2.5 eV. Three changes of channel on silica were 0.95 eV off, against 0.57. Six conduction edges by internal photoemission were from 0.4 eV too low to 1.4 eV too high. These figures are from before hydrogen was tethered to the anions in the melt. The channel's gap, which the barrier for electrons subtracts, is unchecked, as are the density, the permittivity and the bonds.", "properties": {}}, "caveats": ["By our own rule, a cell is partly crystallised if its cations' strongest Bragg peak is over half a perfect crystal's. Glassy ones have 0.15 to 0.4 of it, and some lie between.", "The hybrid's gaps of these glasses can miss those of real films by about 2 eV either way. Silica's is 9.9 eV against a measured 8.9 (Afanas'ev and Stesmans, 2000)."], "quench_ps": 14.1, "partly_crystallised": false, "density_g_cm3": 9.232, "optical_permittivity_zz": 3.718, "gap_ev": {"r2scan": 3.929, "hse06": 5.096, "dielectric_dependent_pbe0": 6.006, "dielectric_dependent_pbe0_with_vibrations": 5.836}, "cations": {"Hf": {"anions_around": 6.125, "median_bond_angstrom": 2.088}, "Lu": {"anions_around": 6.312, "median_bond_angstrom": 2.229}}, "largest_force_left_ev_angstrom": 0.059, "structure_from_learned_potential": {"lattice_angstrom": [[11.291, 0.0, 0.0], [0.0, 11.291, 0.0], [0.0, 0.0, 11.291]], "sites_fractional": [["O", 0.3842, 0.151, 0.3383], ["Lu", 0.1022, 0.3357, 0.0896], ["Lu", 0.3786, 0.1343, 0.52], ["Lu", 0.0594, 0.5962, 0.6335], ["O", 0.5326, 0.037, 0.7225], ["O", 0.1391, 0.2337, 0.5403], ["O", 0.225, 0.9865, 0.9251], ["Lu", 0.8622, 0.2016, 0.7718], ["Hf", 0.0921, 0.0853, 0.6189], ["Lu", 0.5692, 0.8769, 0.1151], ["O", 0.9935, 0.4287, 0.249], ["O", 0.4349, 0.4963, 0.2852], ["Lu", 0.7572, 0.1718, 0.4723], ["Lu", 0.5953, 0.9472, 0.5517], ["O", 0.7235, 0.2694, 0.6379], ["O", 0.3277, 0.6218, 0.7403], ["O", 0.5484, 0.381, 0.8073], ["O", 0.4691, 0.2741, 0.133], ["Lu", 0.8889, 0.922, 0.6198], ["O", 0.8679, 0.5986, 0.6963], ["Lu", 0.914, 0.5622, 0.8931], ["Hf", 0.5582, 0.2223, 0.7127], ["O", 0.411, 0.9372, 0.506], ["O", 0.4494, 0.7296, 0.2895], ["O", 0.727, 0.7921, 0.2016], ["Lu", 0.8045, 0.3754, 0.2561], ["O", 0.2622, 0.7267, 0.9565], ["Lu", 0.3407, 0.7622, 0.5961], ["O", 0.9076, 0.1145, 0.613], ["Lu", 0.8181, 0.4321, 0.6051], ["O", 0.7301, 0.5483, 0.9396], ["O", 0.4078, 0.2993, 0.6281], ["Lu", 0.2181, 0.8514, 0.0902], ["O", 0.7157, 0.2015, 0.2793], ["O", 0.7485, 0.849, 0.9856], ["O", 0.2669, 0.7826, 0.4213], ["O", 0.3444, 0.8548, 0.7574], ["Lu", 0.0645, 0.0658, 0.2679], ["O", 0.1326, 0.2392, 0.2791], ["O", 0.0546, 0.5008, 0.012], ["O", 0.8566, 0.3843, 0.8091], ["Lu", 0.038, 0.6059, 0.1956], ["Lu", 0.7965, 0.837, 0.3658], ["O", 0.2189, 0.3319, 0.92], ["Lu", 0.5704, 0.6035, 0.3881], ["O", 0.898, 0.6653, 0.073], ["Hf", 0.0674, 0.3587, 0.4141], ["O", 0.0367, 0.8852, 0.0101], ["O", 0.0563, 0.9855, 0.4713], ["Hf", 0.0522, 0.0512, 0.9218], ["O", 0.063, 0.1787, 0.7881], ["O", 0.1842, 0.9263, 0.2717], ["Lu", 0.4418, 0.7168, 0.8762], ["O", 0.1486, 0.7695, 0.6116], ["O", 0.1613, 0.456, 0.7181], ["O", 0.973, 0.7841, 0.2668], ["O", 0.4169, 0.6045, 0.5123], ["O", 0.0635, 0.6565, 0.8192], ["O", 0.5298, 0.6959, 0.0543], ["Lu", 0.3992, 0.3351, 0.9729], ["O", 0.6404, 0.0549, 0.0768], ["O", 0.9924, 0.4492, 0.545], ["O", 0.8068, 0.3168, 0.0742], ["O", 0.0343, 0.9505, 0.75], ["O", 0.5015, 0.9128, 0.924], ["Lu", 0.2865, 0.5982, 0.3713], ["Lu", 0.8085, 0.1305, 0.0974], ["Lu", 0.7113, 0.6909, 0.645], ["Lu", 0.6748, 0.9828, 0.8715], ["O", 0.2645, 0.0797, 0.6772], ["O", 0.8701, 0.3133, 0.4244], ["Hf", 0.382, 0.8913, 0.3231], ["Lu", 0.7027, 0.3704, 0.9199], ["O", 0.5536, 0.9545, 0.3054], ["Hf", 0.087, 0.8026, 0.4165], ["O", 0.7687, 0.9842, 0.4758], ["Lu", 0.2296, 0.2864, 0.7347], ["O", 0.5565, 0.6688, 0.7356], ["O", 0.5701, 0.1401, 0.5254], ["O", 0.231, 0.4213, 0.4066], ["Hf", 0.8836, 0.8428, 0.0989], ["Lu", 0.3369, 0.328, 0.2742], ["O", 0.7019, 0.5309, 0.2591], ["Lu", 0.7029, 0.6327, 0.099], ["O", 0.2653, 0.4192, 0.1295], ["O", 0.218, 0.6726, 0.189], ["O", 0.0942, 0.6241, 0.4016], ["O", 0.7265, 0.8844, 0.7031], ["O", 0.6833, 0.1818, 0.8486], ["O", 0.4085, 0.1905, 0.846], ["Lu", 0.4694, 0.5094, 0.6713], ["O", 0.3832, 0.9218, 0.1447], ["O", 0.0428, 0.1438, 0.0748], ["O", 0.6534, 0.765, 0.4765], ["Lu", 0.1604, 0.8136, 0.8058], ["Lu", 0.5469, 0.1334, 0.2297], ["Hf", 0.3814, 0.0138, 0.8301], ["O", 0.6564, 0.5237, 0.5542], ["O", 0.9197, 0.7793, 0.5052], ["O", 0.3972, 0.5233, 0.9504], ["Lu", 0.3819, 0.5928, 0.1265], ["O", 0.8896, 0.9964, 0.2087], ["O", 0.8698, 0.066, 0.9168], ["Lu", 0.2079, 0.5362, 0.8849]]}, "structure_after_r2scan": {"lattice_angstrom": [[11.101, 0.053, 0.032], [0.053, 11.845, 0.165], [0.032, 0.165, 11.014]], "sites_fractional": [["O", 0.3733, 0.1594, 0.3383], ["Lu", 0.0706, 0.3294, 0.0638], ["Lu", 0.3973, 0.1257, 0.5214], ["Lu", 0.0586, 0.59, 0.6259], ["O", 0.5274, 0.0619, 0.6973], ["O", 0.1442, 0.2397, 0.5457], ["O", 0.232, 0.9936, 0.936], ["Lu", 0.8634, 0.2087, 0.7729], ["Hf", 0.0965, 0.0906, 0.6139], ["Lu", 0.576, 0.8865, 0.1127], ["O", 0.9889, 0.4234, 0.2481], ["O", 0.4228, 0.5066, 0.283], ["Lu", 0.7815, 0.1766, 0.4618], ["Lu", 0.6054, 0.9521, 0.5268], ["O", 0.717, 0.2648, 0.6342], ["O", 0.3442, 0.642, 0.7596], ["O", 0.55, 0.39, 0.8065], ["O", 0.4971, 0.2845, 0.1443], ["Lu", 0.897, 0.9312, 0.6146], ["O", 0.8682, 0.594, 0.6972], ["Lu", 0.913, 0.5555, 0.8934], ["Hf", 0.5545, 0.2378, 0.7247], ["O", 0.4117, 0.9292, 0.5036], ["O", 0.4654, 0.7319, 0.2827], ["O", 0.7305, 0.7908, 0.1941], ["Lu", 0.7989, 0.378, 0.2479], ["O", 0.2739, 0.7287, 0.9683], ["Lu", 0.3438, 0.7645, 0.5977], ["O", 0.91, 0.1183, 0.6134], ["Lu", 0.8033, 0.4331, 0.6111], ["O", 0.7303, 0.5331, 0.955], ["O", 0.4142, 0.2862, 0.6152], ["Lu", 0.2123, 0.8508, 0.093], ["O", 0.7364, 0.2028, 0.267], ["O", 0.7525, 0.8612, 0.9728], ["O", 0.2717, 0.7657, 0.4183], ["O", 0.3363, 0.8689, 0.7552], ["Lu", 0.0527, 0.0541, 0.2731], ["O", 0.9878, 0.1951, 0.3599], ["O", 0.0608, 0.5059, 0.0183], ["O", 0.8501, 0.3831, 0.8126], ["Lu", 0.034, 0.5979, 0.1969], ["Lu", 0.8056, 0.8409, 0.3572], ["O", 0.1988, 0.3463, 0.9039], ["Lu", 0.5701, 0.6094, 0.3896], ["O", 0.898, 0.6678, 0.0626], ["Hf", 0.0411, 0.3476, 0.4235], ["O", 0.0402, 0.8792, 0.9923], ["O", 0.0639, 0.9741, 0.4808], ["Hf", 0.057, 0.0498, 0.918], ["O", 0.067, 0.1777, 0.7884], ["O", 0.1833, 0.9155, 0.2783], ["Lu", 0.4512, 0.7548, 0.8712], ["O", 0.1491, 0.7642, 0.6138], ["O", 0.2051, 0.4749, 0.6935], ["O", 0.9777, 0.7747, 0.2642], ["O", 0.4158, 0.6041, 0.5189], ["O", 0.0679, 0.6486, 0.8175], ["O", 0.5357, 0.7098, 0.0413], ["Lu", 0.3732, 0.3167, 0.9965], ["O", 0.6456, 0.0555, 0.0855], ["O", 0.9931, 0.428, 0.5727], ["O", 0.8431, 0.3089, 0.0653], ["O", 0.0457, 0.9561, 0.7483], ["O", 0.5074, 0.9317, 0.9129], ["Lu", 0.2741, 0.5797, 0.3866], ["Lu", 0.8175, 0.1278, 0.1017], ["Lu", 0.7271, 0.705, 0.6367], ["Lu", 0.6817, 0.9952, 0.8612], ["O", 0.2695, 0.0844, 0.6736], ["O", 0.8325, 0.355, 0.434], ["Hf", 0.3841, 0.8776, 0.322], ["Lu", 0.6981, 0.3646, 0.9376], ["O", 0.5538, 0.951, 0.3044], ["Hf", 0.0915, 0.7986, 0.4209], ["O", 0.787, 0.9885, 0.4591], ["Lu", 0.232, 0.2999, 0.7158], ["O", 0.5702, 0.6886, 0.7387], ["O", 0.5869, 0.129, 0.4634], ["O", 0.2054, 0.4102, 0.3802], ["Hf", 0.886, 0.8377, 0.0868], ["Lu", 0.3524, 0.3313, 0.2804], ["O", 0.6949, 0.5312, 0.2546], ["Lu", 0.7019, 0.6368, 0.099], ["O", 0.2386, 0.3032, 0.1403], ["O", 0.2132, 0.6599, 0.2005], ["O", 0.0841, 0.623, 0.4238], ["O", 0.7258, 0.896, 0.6924], ["O", 0.6818, 0.1892, 0.8597], ["O", 0.4045, 0.1945, 0.8527], ["Lu", 0.4856, 0.5348, 0.6875], ["O", 0.3825, 0.9077, 0.1403], ["O", 0.0402, 0.1327, 0.0804], ["O", 0.6563, 0.77, 0.4661], ["Lu", 0.1539, 0.8077, 0.8086], ["Lu", 0.5579, 0.1331, 0.2519], ["Hf", 0.3761, 0.0252, 0.821], ["O", 0.6532, 0.5426, 0.5642], ["O", 0.9151, 0.7825, 0.5135], ["O", 0.3768, 0.4959, 0.9922], ["Lu", 0.3876, 0.6191, 0.1257], ["O", 0.8918, 0.9781, 0.2034], ["O", 0.8716, 0.0676, 0.9106], ["Lu", 0.219, 0.5381, 0.8805]]}, "run_times": ["r²SCAN and HSE06 on the channel in our DFT code, 2 runs (3 to 12 atoms): 22 to 28 s each on 16 vCPUs (AMD EPYC, Intel Xeon).", "melt, quench and vibrations of the glass with PET-MAD, 6 runs (104 atoms): 2,492 to 2,646 s each on 4 vCPUs (AMD EPYC).", "r²SCAN relaxation of the glass in our DFT code, 6 runs (104 atoms): 141 to 782 s each on 16 vCPUs (AMD EPYC, Intel Xeon).", "levels of the glass in our DFT code, once with HSE06 and twice with dielectric-dependent PBE0, 6 runs (104 atoms): 577 to 1,160 s each on 16 vCPUs (AMD EPYC, Intel Xeon).", "melt and quench of the film with PET-MAD, 16 runs (116 atoms): 1,221 to 2,185 s each on 4 vCPUs (AMD EPYC, Intel Xeon).", "relaxation of the sheet on the film with PET-MAD and D3, 16 runs (152 atoms): 418 to 865 s each on 4 vCPUs (AMD EPYC).", "r²SCAN+rVV10 relaxation of the stack in our DFT code, 15 runs (152 atoms): 86 to 176 s each on 16 vCPUs (AMD EPYC).", "r²SCAN+rVV10 relaxation of the stack in our DFT code, with no result as it stopped with an error, 2 runs: 186 to 272 s each on 16 vCPUs (AMD EPYC)."]}